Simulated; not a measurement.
{"formula": "RbNbTeO6", "space_group": "Imma", "property": "elastic stiffness", "method": {"name": "r²SCAN, from the stresses under strains of about 1% with the atoms relaxed, at 0 K", "program": "dft", "known_error": "In our tests of r²SCAN on semiconductors and insulators without moments, the bulk modulus was typically 6% from the measured one (167 crystals), and the shear modulus 4%, mostly too high (57)."}, "notes": ["The constants are the independent ones, in Voigt's notation, with x along a and y in the plane of a and b.", "The first three moduli are a polycrystal's, as Hill's means of Reuss's and Voigt's bounds, and they give the sound speeds and the Debye temperature. The hydrostatic bulk modulus is a single crystal's, in the limit of zero pressure. The minimum conductivity is Cahill's estimate of what vibrations alone would carry in the same solid fully disordered, at high temperature, and isn't the crystal's.", "An elastically stable crystal can still have unstable vibrations.", "The values leave out spin–orbit coupling.", "The remaining notes are on the crystal's structure and ground state.", "In a wide-gap oxide of Ti, V, Nb, Ta, Mo or W, the gap in r²SCAN is typically 0 to 15% below the measured edge of absorption, by our tests."], "structure": {"cell": {"a": 7.218, "b": 7.333, "c": 10.311}, "sites": [["Rb", "4e", 0, 0.25, 0.6285], ["Nb", "4a", 0, 0, 0], ["Te", "4c", 0.25, 0.25, 0.25], ["O", "4e", 0, 0.25, 0.3207], ["O", "4e", 0, 0.25, 0.9362], ["O", "16j", 0.195, 0.0636, 0.1279]], "relaxed_in": "r²SCAN", "starting_structure": "a calculated one from the Materials Project"}, "values": {"bulk_modulus_GPa": 124, "shear_modulus_GPa": 90.0, "young_modulus_GPa": 217, "poisson_ratio": 0.21, "elastically_stable": true, "elastic_constants_GPa": {"C11": 248, "C12": 50.5, "C13": 74.8, "C22": 243, "C23": 72.3, "C33": 228, "C44": 101, "C55": 101, "C66": 78.0}, "density_g_per_cm3": 4.89, "hydrostatic_bulk_modulus_GPa": 124, "bulk_modulus_bounds_GPa": [124, 124], "shear_modulus_bounds_GPa": [89.3, 90.7], "universal_anisotropy_index": 0.08, "bulk_over_shear_modulus": 1.38, "young_moduli_along_x_y_z_GPa": [220, 217, 191], "linear_compressibilities_along_x_y_z_per_TPa": [2.67, 2.78, 2.63], "longitudinal_sound_speed_km_per_s": 7.06, "transverse_sound_speed_km_per_s": 4.29, "mean_sound_speed_km_per_s": 4.74, "debye_temperature_K": 570, "minimum_lattice_thermal_conductivity_W_per_m_K": 1.4}, "ground_state": {"method": "r²SCAN", "program": "dft", "energy_above_hull_meV_per_atom": 0, "magnetic_order": "none"}, "run_times": {"this_property": ["r²SCAN relaxation in a fixed cell for the elastic constants, 6 runs (18 atoms, 72 k-points): from 19 s (4 steps) to 77 s (6 steps) on 4 vCPUs, summing to 3.9 min.", "r²SCAN relaxation in a fixed cell for the elastic constants (18 atoms, 72 k-points, 4 steps): 6 s on 16 vCPUs (AMD EPYC 9R45).", "Together these used 17 vCPU-minutes."]}}